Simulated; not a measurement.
{"step": "star-C4* → CCC* + C*", "abbreviations": {"star-C4": "three bare carbon atoms around a fourth, C4"}, "face": "IrSi(011)", "about": "Part of a survey of atoms and small clusters of C, B, Si and P, some with N or O, which a precursor or co-reactant might leave in the thermal atomic layer deposition of IrSi on itself. The slab was cut from the crystal at rev-vdW-DF2's lattice (a = 5.556, b = 3.295, c = 6.265 Å), and is 7.4 Å thick, with its lowest 50% of atoms held and Si outermost. In rev-vdW-DF2 it had the lowest surface energy, by only 1 to 3%, of 38 endings of 9 low-index faces that aren't polar, each in its smallest cell, at chemical potentials midway between those of the film's equilibria with its two neighbouring solids. In rev-vdW-DF2's tests of this slab with Cl, CO and an adatom, a finer k-mesh than the energies' moved an energy of adsorption by up to 0.03 eV (1.6%), and more held layers by 0.07 eV (4.1%), where the percentages are of those energies' mean size.", "method": "Plane-wave PAW DFT in our DFT code. rev-vdW-DF2 made the structures and vibrations, from starts that learned potentials proposed, and r²SCAN+rVV10, optB88-vdW and RPBE are single points on those structures. optB88-vdW is close kin to rev-vdW-DF2, so their agreement shows little, and RPBE has no dispersion, so it binds large fragments too weakly. A star marks what is adsorbed. Each fragment is alone in its cell on a clean face, where a film that grows is crowded and rough. Energies are electronic, with no zero-point energy unless they say so. The slab is Ir48Si48, with its lowest 48 atoms held, in a cell of 1.57 nm² by 22.5 Å, with a dipole correction. Its k-mesh is 2×2 shifted for structures and 2×2 shifted for energies, which are extrapolated from a Gaussian smearing of 0.2 eV. Each energy had a search for lower electronic states. rev-vdW-DF2's also tested for a magnet, and the other methods have spin only where it found one. Wavenumbers are with the slab held still, so by the reduced mass the stretch of a bond to one of its atoms is too low, by up to about half where that atom is much the lighter. Reactants and products are each at their lowest found, and apart, from runs that aren't among those timed here. Atoms count as bonded within 1.22 times the sum of their covalent radii plus 0.1 Å, and hollows of different stacking aren't told apart.", "search": "The learned potential PET-MAD began 18 scans and 40 guesses with the bonds half made, and refined the lowest, which it also tried at 24 other places. Another learned potential climbed from 32 copies of the lowest tops. DFT tried 1 of the lowest paths, and a lower one may exist. Moves between sites and conformers are taken to be faster than the step. One calculator jumped between all these structures, which is the likely cause of any warning on its trajectory's energy.", "known_errors": ["Against 15 barriers of small molecules on Ru, Rh, Ir and NiAl, derived from measurements (three are those of functionals that match molecular beams, one of them RPBE), the mean absolute error was 0.41 eV (46% of the mean size) in rev-vdW-DF2, 0.50 (55%) in r²SCAN+rVV10, 0.35 (39%) in optB88-vdW and 0.16 (18%) in RPBE. On average rev-vdW-DF2 put the 7 from the gas 0.56 eV (77%) too low, the 5 splittings on the surface 0.29 eV (31%) too low and the 3 recombinations 0.28 eV (22%) too high. In rev-vdW-DF2, 29 differences between them of over 0.2 eV (0.87 on average) were 58% off, and 86% had the right sign. So rev-vdW-DF2 missed our pass mark (0.2 eV and 25%, with differences under 50% off and 85% right in sign). RPBE met it. Trends between faces are barely tested. No measured case had a halogen, a precursor or a large ligand, or was on Mo or a silicide.", "No measured case had B, Si, P, a bare cluster or a C–C scission, and the error in an energy of formation grows with each atom.", "A random 162 steps were searched again on PET-MAD alone, about three times as hard and from another seed. In rev-vdW-DF2 its top was over 0.1 eV lower (about 14% of a typical barrier) in 24, and that much higher in 11. Only 10 of the lower ones were converged saddles that lead to the products, and those were at most 0.5 eV lower.", "As a test of the program alone, VASP made r²SCAN+rVV10 single points on the same structures for 1099 steps of smaller fragments without spin. Its barriers differed from our DFT code's by a mean 0.004 eV (0.6% of their mean size), and by at most 0.03."], "outcome": "The top is a saddle that was converged on DFT's forces, with a negative curvature along its mode. DFT relaxations from its two sides gave the structures before and after it. Those could stop at 0.05 eV/Å, so either may be a shelf and no true minimum.", "top_above_the_reactants_eV": {"rev-vdW-DF2": 1.34, "r²SCAN+rVV10": 1.46, "optB88-vdW": 1.18, "RPBE": 1.27, "range": "0.28 eV, 21% of their mean size (0.28 eV without RPBE)"}, "reaction_energy_eV": {"rev-vdW-DF2": 0.44, "r²SCAN+rVV10": 0.3, "optB88-vdW": 0.38, "RPBE": 0.3, "range": "0.14 eV, 39% of their mean size (0.14 eV without RPBE)", "signs": "agree"}, "rates": {"about": "By transition-state theory, at kT/h over the highest in free energy of the top and the two sides, with no tunnelling, diffusion or count of equivalent paths. Where two fragments meet, a constant is per site, and is to be multiplied by both coverages. The adsorbate's atoms vibrate harmonically on a rigid slab, with imaginary modes and those under 50 cm⁻¹ raised to that, which understates the entropy of what is loosely bound.", "°C": [200, 300, 400], "forward": {"rev-vdW-DF2_zero_point_change_to_the_top_eV": -0.08, "rev-vdW-DF2_prefactor_over_the_top_at_300_°C_per_s": "2.2e+13", "log10_rate_constant_per_s": {"rev-vdW-DF2": [-0.2, 2.3, 4.0], "r²SCAN+rVV10": [-1.5, 1.2, 3.1], "optB88-vdW": [1.5, 3.6, 5.1], "RPBE": [0.5, 2.8, 4.5], "range": [3.0, 2.4, 2.0], "range_without_RPBE": [3.0, 2.4, 2.0]}}, "backward": {"rev-vdW-DF2_zero_point_change_to_the_top_eV": -0.04, "rev-vdW-DF2_prefactor_over_the_top_at_300_°C_per_s": "7.8e+12", "log10_rate_constant_per_s": {"rev-vdW-DF2": [3.7, 5.3, 6.5], "r²SCAN+rVV10": [0.9, 3.0, 4.5], "optB88-vdW": [4.7, 6.1, 7.2], "RPBE": [2.9, 4.7, 5.9], "range": [3.8, 3.1, 2.7], "range_without_RPBE": [3.8, 3.1, 2.7]}}}, "in_rev-vdW-DF2": {"apart": {"star-C4*": "C to 1 Ir and 1 Si; C to 2 Ir; C to 2 Ir and 1 Si", "C*": "C to 2 Ir and 2 Si", "CCC*": "C to 2 Ir and 1 Si; C to 1 Ir; C to 1 Ir and 1 Si"}, "along_the_path": {"before": {"eV_against_the_top_on_the_structures_mesh": -1.32, "parting_C2–C3_Å": 1.43, "bonded": "C to 1 Ir and 1 Si; C to 2 Ir; C to 2 Ir and 1 Si"}, "top": {"eV_against_the_top_on_the_structures_mesh": 0.0, "parting_C2–C3_Å": 2.21, "bonded": "C to 1 Ir and 1 Si; C to 2 Ir; C to 2 Ir and 1 Si"}, "after": {"eV_against_the_top_on_the_structures_mesh": -0.29, "parting_C2–C3_Å": 2.94, "bonded": "C to 1 Ir and 1 Si; C to 1 Ir; C to 2 Ir; C to 2 Ir and 1 Si"}}, "at_the_top": {"bonds_to_the_slab_Å": {"C1–Si(s)": [1.85], "C1–Ir(s)": [2.13], "C3–Ir(s)": [1.88, 2.0], "C4–Si(s)": [1.86], "C4–Ir(s)": [2.13, 2.25]}, "own_bonds_Å": {"C1–C2": 1.32, "C2–C4": 1.38}, "bader_charge_e": -2.0, "bader_charges_e": {"C1": -0.74, "C2": -0.15, "C3": -0.28, "C4": -0.83}, "work_function_eV": {"clean": 4.95, "with_it": 5.09}, "d_band_centre_of_the_bonded_atoms_when_clean_eV": -2.11, "largest_move_of_a_slab_atom_Å": 0.39, "wavenumbers_cm-1": "425i 266 332 352 395 426 451 484 555 645 1148 1553", "structure_Å": "C1 0.00 0.00 1.07; C2 1.27 -0.30 1.30; C3 2.10 1.71 0.89; C4 2.42 -0.90 0.83; Ir(s) -0.86 -0.89 -0.67; Si(s) -0.76 1.49 0.28; Ir(s) 1.32 2.67 -0.53; Ir(s) 3.26 0.76 -0.43; Ir(s) 1.75 -1.88 -0.93; Si(s) 4.09 -1.58 0.35"}}, "run_times": ["a search for a fragment's poses with the learned potential PET-MAD (100 atoms): 459 s on 16 vCPUs (Intel Xeon).", "a search for a step's saddles with the learned potential PET-MAD (100 atoms): 1,105 s on 16 vCPUs (AMD EPYC).", "rev-vdW-DF2 search for a saddle and its ends in our DFT code, with the learned potential PET-MAD choosing the steps (100 atoms): 407 s on 16 vCPUs (AMD EPYC).", "rev-vdW-DF2 relaxation of a slab in our DFT code (96 atoms): 55 s on 16 vCPUs (AMD EPYC).", "rev-vdW-DF2 single point on a slab in our DFT code, with a search for lower electronic states, 3 runs (96 to 100 atoms): 24 to 291 s each on 16 vCPUs (AMD EPYC).", "r²SCAN+rVV10 single point on a slab in our DFT code, with a search for lower electronic states, 2 runs (96 to 100 atoms): 126 to 152 s each on 16 vCPUs (AMD EPYC).", "optB88-vdW single point on a slab in our DFT code, with a search for lower electronic states, 2 runs (96 to 100 atoms): 24 to 56 s each on 16 vCPUs (AMD EPYC).", "RPBE single point on a slab in our DFT code, with a search for lower electronic states, 2 runs (96 to 100 atoms): 22 to 39 s each on 16 vCPUs (AMD EPYC, Intel Xeon).", "searches for saddles and their ends with a learned potential, and not DFT (100 atoms): 19 s on one shared H100.", "rev-vdW-DF2 force constants of an adsorbate by finite differences in our DFT code (100 atoms): 619 s on 16 vCPUs (Intel Xeon)."]}